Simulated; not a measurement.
{"formula": "LiCrP2O7", "space_group": "P2_1", "property": "surface energy and band edges", "of": {"face": "(0 1 1)", "terminations": ["O, with Li at 0.14 Å beneath it as cut", "2 O, with O at 0.17 Å beneath it as cut"]}, "method": {"name": "r²SCAN+U (U = 1 eV on Cr) on a slab", "program": "dft"}, "notes": ["The slab's two sides differ, so its energy and stress are their means, and any pair of numbers is in the order of the terminations.", "With a U, the d or f electrons at a face may have several states, and no other was sought.", "The slab is bare and stoichiometric. A learned potential (PET-OMat) chose its cut.", "The remaining notes are on the crystal's structure and ground state.", "In our tests on oxides, the gap in r²SCAN with a U missed measured ones by 0.5 eV on average, and was about as often too wide as too narrow.", "r²SCAN+U can choose the wrong magnetic order, or give one to a crystal that really has none."], "caution": "Some of these results are doubtful; see the notes after them.", "values": {"mean_surface_energy_J_per_m2": null, "ionisation_energy_eV": null, "electron_affinity_eV": null}, "structure": {"cell": {"a": 4.791, "b": 8.01, "c": 6.94, "beta": 108.9}, "sites": [["Li", "2a", 0.1782, 0, 0.1754], ["Cr", "2a", 0.2161, 0.3645, 0.2287], ["P", "2a", 0.2082, 0.0812, 0.5852], ["P", "2a", 0.4021, 0.6847, 0.0219], ["O", "2a", 0.0629, 0.5431, 0.3573], ["O", "2a", 0.1313, 0.1712, 0.3819], ["O", "2a", 0.1854, 0.8291, 0.9776], ["O", "2a", 0.2492, 0.5165, 0.0111], ["O", "2a", 0.3944, 0.9273, 0.5864], ["O", "2a", 0.3952, 0.183, 0.1067], ["O", "2a", 0.4022, 0.2159, 0.7463]], "relaxed_in": "r²SCAN+U (U = 1 eV on Cr)", "starting_structure": "a measured one from the Crystallography Open Database", "slab": {"atoms": 88, "thickness_A": 20.3, "surface_cell": {"a": 4.79, "b": 10.6, "gamma": 102.2}}}, "ground_state": {"method": "r²SCAN+U", "program": "dft", "energy_above_hull_meV_per_atom": 0, "magnetic_order": "ferromagnetic", "kind_of_order_is_decided_in_this_method": false}, "notes_on_the_results": {"notes": ["As cut, the slab has an electric field inside, from a polar cut or from charge that passes between its sides, and it wasn't relaxed. Another termination of this face needn't have one. Such a field tilts a slab's levels, and makes its energy depend on its thickness. So its figures are unreliable, and none is given as a value.", "The cut breaks 6.0 Cr–O (1.99 to 2.01 Å) and 6.0 Li–O (1.94 to 2.05 Å) bonds per nm², besides 2.0 Li–O (2.76 Å) contacts, for the two new faces together.", "The remaining notes are on the crystal's structure and ground state.", "The magnetic order is undecided, since the lowest states are too close to rank with confidence.", "The gap depends on the order: in r²SCAN+U and on the same k-points, another state, with opposed spins and no net moment, has a gap that is 0.31 eV wider."], "on_the_method": {"known_error": "None applies, since it gives no value."}}, "run_times": {"this_property": ["The learned potential PET-OMat, first guess at the structure, which DFT may not use (22 atoms): 15 s on 4 vCPUs (AMD EPYC).", "The learned potential PET-OMat, screening and relaxations of candidate slabs, 5 runs: from 3.0 min (at most 96 atoms, 1 face) to 13 min (at most 96 atoms, 13 faces) on 16 vCPUs (AMD EPYC), summing to 30 min.", "r²SCAN+U single point, 19 runs (spin-polarised): from 13 s (22 atoms, 60 k-points) to 24 min (132 atoms, 48 k-points, cell with vacuum) on 16 vCPUs (AMD EPYC), summing to 76 min.", "r²SCAN+U relaxation in a fixed cell, 7 runs (spin-polarised, cell with vacuum): from 50 s (44 atoms, 8 k-points, 6 steps) to 16 min (132 atoms, 24 k-points, 9 steps) on 16 vCPUs (AMD EPYC), summing to 35 min.", "r²SCAN+U single point with band energies, 3 runs (spin-polarised, cell with vacuum): from 1.8 min (66 atoms, 15 k-points, bands at 22 k-points) to 18 min (132 atoms, 48 k-points, bands at 17 k-points) on 16 vCPUs (AMD EPYC), summing to 23 min.", "r²SCAN+U single point with band energies, 2 runs (22 atoms, bands at 1 k-point, spin-polarised): 21 s (24 k-points) and 28 s (45 k-points) on 4 vCPUs (AMD EPYC).", "HSE06 single point with band energies (22 atoms, 24 k-points, bands at 3 k-points, spin-polarised): 42 s on 16 vCPUs (AMD EPYC).", "HSE06 single point, 3 runs (spin-polarised, cell with vacuum): from 1.9 min (44 atoms, 6 k-points) to 13 min (88 atoms, 9 k-points) on 16 vCPUs (AMD EPYC), summing to 17 min.", "Together these used 48 vCPU-hours.", "These runs were for 4 cuts of its faces together."]}}